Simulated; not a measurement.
{"formula": "Rb2PdH4", "space_group": "P4_2/mnm", "property": "electric field gradients and quadrupole couplings", "method": {"name": "r²SCAN", "program": "dft", "known_error": "In our tests on 74 crystals, 83 quadrupole couplings of various elements lay typically 10% from the measured ones, and within 25% four times in five, though small ones can be far off."}, "notes": ["The gradients are for atoms at rest. Vzz is the tensor's principal value of largest size. A coupling is the size of eQVzz/h, for the isotope's tabulated quadrupole moment Q (Stone, IAEA, INDC(NDS)-0833, 2021). A site's number counts its element's sites in the structure's order.", "Our tests had no ²H.", "The remaining notes are on the crystal's structure and ground state.", "The gap in r²SCAN is typically 20 to 30% too narrow, by our tests."], "values": {"sites": {"Rb": {"Vzz_1e21_V_per_m2": 1.83, "asymmetry": 0.0, "Vzz_axis": "along c", "isotope": "87Rb", "quadrupole_coupling_size_MHz": 5.91, "highest_NQR_line_MHz": 2.96}, "Pd": {"Vzz_1e21_V_per_m2": null}, "H1": {"Vzz_1e21_V_per_m2": 0.98, "asymmetry": 0.06, "isotope": "2H", "quadrupole_coupling_size_MHz": 0.068, "highest_NQR_line_MHz": 0.052}, "H2": {"Vzz_1e21_V_per_m2": 0.97, "asymmetry": 0.06, "isotope": "2H", "quadrupole_coupling_size_MHz": 0.067, "highest_NQR_line_MHz": 0.051}}}, "structure": {"cell": {"a": 5.867, "c": 8.57}, "sites": [["Rb", "4d", 0, 0.5, 0.25], ["Pd", "2a", 0, 0, 0], ["H", "4e", 0, 0, 0.1921], ["H", "4f", 0.1987, 0.1987, 0]], "relaxed_in": "r²SCAN", "starting_structure": "a measured one, of the deuterated compound, from the Crystallography Open Database"}, "ground_state": {"method": "r²SCAN", "program": "dft", "energy_above_hull_meV_per_atom": 0, "magnetic_order": "none"}, "notes_on_the_results": {"notes": ["In 10²¹ V/m², Vzz comes out as +22.2 (asymmetry 0.01) at Pd. That isn't given as a value, since it's what is left of large parts that cancel, on which our codes have disagreed."]}, "run_times": {"this_property": ["r²SCAN single point with electric field gradients (14 atoms, 150 k-points): 8 s on 4 vCPUs (AMD EPYC)."]}}